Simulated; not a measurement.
{"formula": "TaNb3N", "space_group": "P2/m", "property": "relaxed structure and formation energy", "method": {"name": "r²SCAN", "program": "dft", "known_error": "On compounds other than oxides and halides in our tests, it missed measured formation enthalpies by 0.06 eV per atom and volumes by 1.6% on average. Its competing phases and elements may have used any of our builds. Put on one zero, their energies agreed within 0.13 meV per atom in nine of ten, but about one magnetic run in fifty ended in another state."}, "notes": ["A learned potential took the relaxation's first steps, and DFT finished it. No distortion of lower symmetry was looked for, except any that an order of spins or orbitals brings, so the crystal may be unstable against one.", "The values with spin–orbit coupling rest on a further run, with no atom moved. All the others leave it out.", "The hull is built from a list of measured and predicted phases of these elements, in the same method. Most of those were relaxed by a learned potential and then loosely by DFT, which in a few left the potential's cell as it was.", "In our tests the cohesive energies of 22 transition metals missed by 0.4 eV per atom on average, and a compound carries its elements' errors in proportion.", "The states at the Fermi level are averaged over about 0.1 eV.", "A label such as Nb1 counts that element's sites, in the structure's order.", "The formation energy is relative to bcc Ta, bcc Nb and N₂ molecules.", "Our list of phases has no other structure of this formula, so none was compared."], "structure": {"cell": {"a": 2.983, "b": 4.602, "c": 5.833, "beta": 103.13}, "sites": [["Ta", "1a", 0, 0, 0], ["Nb", "1c", 0, 0, 0.5], ["Nb", "2n", 0.396, 0.5, 0.2369], ["N", "1f", 0, 0.5, 0.5]], "relaxed_in": "r²SCAN", "before_relaxation": {"source": "a calculated one from the Alexandria database", "space_group": "P2/m", "cell": {"a": 3.009, "b": 4.617, "c": 5.858, "beta": 102.92}, "sites": [["Ta", "1a", 0, 0, 0], ["Nb", "1c", 0, 0, 0.5], ["Nb", "2n", 0.4001, 0.5, 0.236], ["N", "1f", 0, 0.5, 0.5]]}}, "values": {"formation_energy_eV_per_atom": -0.594, "energy_above_hull_meV_per_atom": 40, "cohesive_energy_eV_per_atom": 7.0, "band_gap_eV": 0.0, "states_at_fermi_level_per_eV_per_atom": 0.51, "unenhanced_sommerfeld_coefficient_mJ_per_K2_per_mol_of_atoms": 1.21, "density_g_per_cm3": 10.09, "volume_Å3_per_atom": 15.6, "magnetic_order": "none", "formation_energy_with_spin_orbit_eV_per_atom": -0.595, "band_gap_with_spin_orbit_eV": 0.0, "states_at_fermi_level_with_spin_orbit_per_eV_per_atom": 0.51, "dimensions_of_bonding": 3, "is_polar": false, "nearest_neighbours_Å": {"Nb–N": 2.08, "Ta–Nb": 2.8}, "neighbours": {"Ta": "10 Nb (4 at 2.80, 2 at 2.92 and 4 at 3.40 Å) and 2 Ta at 2.98 Å", "Nb1": "2 N at 2.30 Å (180° apart), 2 Ta at 2.92 Å and 10 Nb (2 at 2.98, 4 at 3.10 and 4 at 3.14 Å)", "Nb2": "2 N at 2.08 and 2.14 Å (90° apart), 4 Ta (2 at 2.80 and 2 at 3.40 Å) and 9 Nb at 2.97 to 3.20 Å", "N": "6 Nb (2 at 2.08, 2 at 2.14 and 2 at 2.30 Å) [NNb₆ octahedron, uneven bonds]"}, "lowest_mixture_of_other_formulas": [{"formula": "Nb2N", "space_group": "P-31m", "share_of_atoms": 0.6, "formation_energy_eV_per_atom": -1.052, "structure_is_from": "the Materials Project"}, {"formula": "Ta2Nb3", "space_group": "C2/m", "share_of_atoms": 0.333, "formation_energy_eV_per_atom": -0.005, "structure_is_by_analogy": true}, {"formula": "Ta", "space_group": "P-42_1m", "share_of_atoms": 0.067, "formation_energy_eV_per_atom": -0.01, "lies_below_the_elements_reference": true, "structure_is_from": "the Materials Project"}], "energy_above_that_mixture_meV_per_atom": 40}, "notes_on_the_results": {"notes": ["No lower state came from starting with parallel or opposed spins."]}, "run_times": {"relaxation_and_ground_state": ["The learned potential PET-MAD, first guess at the structure, which DFT may not use (5 atoms): 13 s on 4 vCPUs (AMD EPYC).", "r²SCAN single point, 9 runs (5 atoms): from 10 s (108 k-points, spin-polarised) to 28 s (1,176 k-points) on 4 vCPUs (Intel Xeon), summing to 2.6 min.", "r²SCAN single point, 4 runs (10 atoms, spin-polarised, light settings): from 5 s (216 k-points) to 14 s (200 k-points) on 16 vCPUs, summing to 35 s.", "r²SCAN relaxation, 2 runs (5 atoms): 10 s (500 k-points, 5 steps) and 11 s (1,176 k-points, 4 steps) on 16 vCPUs (Intel Xeon).", "r²SCAN single point with band energies (5 atoms, 588 k-points, bands at 758 k-points): 13 s on 16 vCPUs (Intel Xeon).", "r²SCAN single point with density of states (5 atoms, 256 k-points, 2,048-point k-mesh for the density of states): 10 s on 16 vCPUs (Intel Xeon).", "r²SCAN+SOC single point with density of states (5 atoms, 256 k-points, 2,048-point k-mesh for the density of states): 23 s on 16 vCPUs (Intel Xeon).", "Together these used 38 vCPU-minutes."]}}